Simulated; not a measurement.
{"formula": "Al7C3N3", "space_group": "P6_3mc", "property": "lattice thermal conductivity", "of": {"temperature_K": 300}, "method": {"name": "the phonons' Boltzmann equation with three-phonon, four-phonon and isotope scattering but none by electrons, and wave-like tunnelling between branches, on forces from r²SCAN", "program": "The DFT code, phono3py 4.13 and FourPhonon 1.3, with our own scripts for the force constants", "known_error": "In our test on six metals, against the lattice's part in published calculations that have the electrons' scattering, three came within 15% and three were about 2 to 4 times too high, and four carbides and nitrides that we checked for their high values were 4 to 9 times too high."}, "notes": ["The crystal is taken as perfectly ordered, and any mixing of its elements on one kind of site, as in a solid solution, would usually lower the conductivity, and greatly if their masses differ widely.", "The conductivity is a mean over directions, for the perfect lattice as it is at 0 K, whether or not that survives to this temperature.", "The force constants were fitted to the forces in 54 randomly displaced supercells, without the long-range forces of Born charges, which need a gap.", "In r²SCAN the crystal has no gap, or one of under 0.1 eV. Heat that electrons carry, which is most of a good metal's, is left out, and so is their scattering of phonons. In our test, InAs, InSb and black phosphorus, whose calculated gaps are under 0.1 eV, came within 13% of their measured conductivities. Cu, TiC and θ-TaN came within 15% of the lattice's part in published calculations that have that scattering, but W was 4 times as high. Al was about 2 to 3.5 times as high as published even without it. TiN, HfN, TaC and NbC, which were checked for their high values, were 4 to 9 times as high as published lattice parts.", "The strongest bonds set the cubic forces' share, which says little of a loosely held atom.", "The carriers' medians are weighted by the heat that each mode carries, and that of the free path needn't be the product of the other two. These medians follow whichever modes still carry the heat, so more scattering can raise them.", "Branches are counted from the lowest at each wavevector.", "The phonons' mesh has 243 wavevectors, and a listed mode's share of the heat is that of all its equivalent wavevectors together. The modes nearest Γ also stand for the longer waves that the mesh misses, so their shares, and those of the lowest frequencies, depend on the mesh.", "Tunnelling between branches is in the conductivity, and is left out of the shares of the heat and of the medians. Tunnelling isn't calculated again for any figure in grains, with one isotope or without four-phonon scattering.", "The grains' walls are taken to scatter every phonon.", "The heat capacity and the diffusivity too are the vibrations' alone.", "The supercells' electrons are smeared by 0.2 eV, which weakens any anomaly that comes from the Fermi surface.", "Wavevectors q are in the reciprocal axes of the conventional cell."], "structure": {"cell": {"a": 3.232, "c": 31.858}, "sites": [["Al", "2a", 0, 0, 0], ["Al", "2a", 0, 0, 0.1302], ["Al", "2a", 0, 0, 0.2807], ["Al", "2b", "1/3", "2/3", 0.0726], ["Al", "2b", "1/3", "2/3", 0.2019], ["Al", "2b", "1/3", "2/3", 0.3589], ["Al", "2b", "1/3", "2/3", 0.9206], ["C", "2a", 0, 0, 0.0601], ["C", "2a", 0, 0, 0.3888], ["C", "2b", "1/3", "2/3", 0.1409], ["N", "2a", 0, 0, 0.2231], ["N", "2b", "1/3", "2/3", 0.3012], ["N", "2b", "1/3", "2/3", 0.9773]], "relaxed_in": "r²SCAN", "starting_structure": "a measured one from the Crystallography Open Database"}, "values": {"conductivity_W_per_m_K": 41, "conductivity_by_axis_W_per_m_K": {"a": 48, "b": 48, "c": 27}, "isotopically_pure_conductivity_W_per_m_K": 41, "conductivity_in_100_nm_grains_W_per_m_K": 23, "lattice_thermal_diffusivity_mm2_per_s": 17, "isochoric_heat_capacity_MJ_per_m3_K": 2.41, "heat_carriers": {"median_free_path_nm": 60, "median_speed_km_per_s": 5.1, "median_lifetime_ps": 11, "percent_of_heat_capacity_that_carries_half_the_heat": 2.5}, "frequency_below_which_heat_is_carried_cm-1": {"50%": 157, "90%": 341}, "percent_of_heat_by_frequency_cm-1": {"0 to 50": 7, "50 to 100": 23, "100 to 150": 18, "150 to 200": 13, "200 to 250": 14, "250 to 300": 9, "300 to 350": 7, "350 to 400": 6, "over 400": 4}, "percent_of_heat_by_branch": {"1": 11, "2": 14, "3": 7, "4": 6, "5": 4, "6": 4, "7 to 78": 54}, "modes_that_carry_the_most_heat": [{"branch": 2, "at": "q = (1/9, 0, 1/3)", "equivalent_wavevectors": 12, "frequency_cm-1": 83, "speed_km_per_s": 6.1, "lifetime_ps": 34, "percent_of_heat": 5.5}, {"branch": 1, "at": "q = (1/9, 0, 1/3)", "equivalent_wavevectors": 12, "frequency_cm-1": 79, "speed_km_per_s": 5.3, "lifetime_ps": 36, "percent_of_heat": 4.4}, {"branch": 2, "at": "q = (1/9, 0, 0)", "equivalent_wavevectors": 6, "frequency_cm-1": 78, "speed_km_per_s": 6.0, "lifetime_ps": 42, "percent_of_heat": 3.7}, {"branch": 8, "at": "q = (1/9, 0, 1/3)", "equivalent_wavevectors": 12, "frequency_cm-1": 136, "speed_km_per_s": 8.3, "lifetime_ps": 12, "percent_of_heat": 3.6}, {"branch": 8, "at": "q = (1/9, 0, 0)", "equivalent_wavevectors": 6, "frequency_cm-1": 133, "speed_km_per_s": 9.2, "lifetime_ps": 14, "percent_of_heat": 2.7}, {"branch": 1, "at": "q = (1/9, 0, 0)", "equivalent_wavevectors": 6, "frequency_cm-1": 77, "speed_km_per_s": 5.3, "lifetime_ps": 37, "percent_of_heat": 2.5}, {"branch": 3, "at": "q = (1/9, 0, 1/3)", "equivalent_wavevectors": 12, "frequency_cm-1": 86, "speed_km_per_s": 5.1, "lifetime_ps": 35, "percent_of_heat": 1.8}, {"branch": 5, "at": "q = (0, 0, 1/3)", "equivalent_wavevectors": 2, "frequency_cm-1": 40, "speed_km_per_s": 5.7, "lifetime_ps": 160, "percent_of_heat": 1.7}], "heat_capacity_weighted_anharmonic_linewidth_percent_of_frequency": 0.61, "cubic_forces_at_classical_thermal_displacements_percent_of_harmonic": 13, "four_phonon_percent_of_heat_carrying_phonons_scattering": 4, "tunnelling_percent_of_conductivity": 1}, "ground_state": {"method": "r²SCAN", "program": "dft", "energy_above_hull_meV_per_atom": 110, "magnetic_order": "none"}, "notes_on_the_results": {"notes": ["The conductivity would be 4% higher without four-phonon scattering, and 4% lower in the relaxation-time approximation.", "A separate calculation of its harmonic spectrum, by frozen waves, found no imaginary mode at its own wavevectors."]}, "run_times": {"this_property": ["Drawing of randomly displaced supercells: 3 s on 4 vCPUs (AMD EPYC).", "r²SCAN single point, 58 runs: from 15 s (78 atoms, 24 k-points) to 69 s (130 atoms, 48 k-points) on 16 vCPUs (AMD EPYC), summing to 27 min.", "phono3py and FourPhonon, phonon Boltzmann transport with three-phonon scattering and randomly sampled four-phonon processes, after a fit of force constants to given forces (26 atoms, 243 three-phonon q-points): 6.6 min on 16 vCPUs (Intel Xeon).", "Together these used 8.9 vCPU-hours."]}}